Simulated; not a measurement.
{"formula": "C12H8Br2N4Ni", "space_group": "Fdd2", "property": "refractive index and optical absorption", "method": {"name": "r²SCAN+rVV10 by independent particles, moved to HSE06's gap, without excitons, local fields, phonons or spin–orbit coupling", "program": "dft", "known_error": "We have no test on magnets, and in our tests on 54 other crystals with direct gaps over 1.2 eV, it missed the refractive index measured below the gap by 3% on average."}, "notes": ["In a magnet one shift for all transitions is crude, and those within an ion's own shell, which colour many such crystals, are missing. Local fields would lower the index and the absorption most for light polarised perpendicular to its chains.", "The onsets share the error of HSE06's gap. In our tests on 44 magnetic insulators of 3d metals, HSE06 missed the measured gap, mostly an edge of absorption, by 0.7 eV on average, and was usually too wide.", "Coordinates of k are in the reciprocal axes of the conventional cell.", "The remaining notes are on the crystal's structure and ground state.", "Without a U, the gap in r²SCAN+rVV10 of a compound with moments on an open d shell can be several times too narrow.", "r²SCAN+rVV10 can choose the wrong magnetic order, or give one to a crystal that really has none."], "caution": "The crystal's structure or ground state is in some doubt; see the notes after the results.", "structure": {"cell": {"a": 26.515, "b": 26.854, "c": 3.687}, "sites": [["Ni", "8a", 0, 0, 0], ["C", "16b", 0.0036, 0.1104, 0.0337], ["C", "16b", 0.0129, 0.3411, 0.6014], ["C", "16b", 0.0239, 0.1972, 0.1347], ["C", "16b", 0.0645, 0.332, 0.6448], ["C", "16b", 0.0777, 0.4192, 0.545], ["C", "16b", 0.0969, 0.3721, 0.6115], ["N", "16b", 0.0281, 0.428, 0.5119], ["N", "16b", 0.055, 0.2271, 0.1656], ["H", "16b", 0.0432, 0.102, 0.999], ["H", "16b", 0.0782, 0.2948, 0.7021], ["H", "16b", 0.1023, 0.4512, 0.5197], ["H", "16b", 0.1129, 0.1167, 0.3921], ["Br", "16b", 0.0627, 0.0232, 0.5086]], "relaxed_in": "r²SCAN+rVV10", "starting_structure": "a measured one from the Crystallography Open Database"}, "values": {"refractive_index_at_long_wavelengths": 1.85, "electronic_permittivity": 3.43, "refractive_index_at_589_nm": 1.91, "refractive_index_at_589_nm_by_polarisation": {"along a": 1.99, "along b": 2.04, "along c": 1.69}, "birefringence_at_long_wavelengths": 0.31, "birefringence_at_589_nm": 0.348, "abbe_number": 19, "onset_of_direct_absorption_at_1_per_μm_eV": 3.7, "onset_above_band_gap_eV": 0.68, "onset_of_direct_absorption_at_10_per_μm_eV": 4.19, "direct_absorption_at_589_nm_per_μm": 0, "efficiency_of_an_ideal_solar_cell_0.5_μm_thick_by_direct_absorption_percent": 0.6}, "ground_state": {"method": "r²SCAN+rVV10", "program": "dft", "energy_above_hull_meV_per_atom": 276, "magnetic_order": "ferromagnetic", "kind_of_order_is_decided_in_this_method": false}, "notes_on_the_results": {"notes": ["Every transition is moved up by 1.01 eV, which makes the least direct gap 3.39 eV, as in HSE06. The band gap in HSE06 is 3.02 eV, and without phonons nothing is absorbed between the two.", "The transition across r²SCAN+rVV10's least direct gap, at the zone-boundary point k = (0.5, 0.5, 0.5), is forbidden or nearly so: its Kane energy 2|p|²/m is under 0.01 eV. The first transition at that point whose mean Kane energy is 1 eV or more lies 0.98 eV higher.", "Direct absorption that is under 1 per μm, but can still matter in a thick piece, begins at the least direct gap of 3.39 eV.", "Some polarisation reaches 1 per μm at 3.67 eV, and at 4.14 eV all of them do, a spread of 0.47 eV. By axis, it is first reached at 3.71 eV along a, 3.67 eV along b and 4.14 eV along c.", "Up to 10 eV, the mean ε₂, smoothed by 0.1 eV, has 5 peaks, of which the lowest in energy and the most prominent are 2.3 at 4.5 eV, 6.5 at 5.7 eV, 2.3 at 7.0 eV and 3.3 at 9.4 eV.", "Sunlight (AM1.5G) offers 1.7 mA/cm² above the band gap of 3.02 eV, of which a film 500 nm thick on a mirror, with no reflection at its front, absorbs 0.3 by direct transitions. With only the radiative loss of a perfect absorber with that gap, a film's efficiency would be 0.6%. With so indirect a gap a real film also absorbs with a phonon's help, as silicon does, and could be far more efficient.", "The remaining notes are on the crystal's structure and ground state.", "The crystal's relaxation began in space group Cc with 54 atoms in the primitive cell, and ended within 0.03 Å of the higher symmetry of space group Fdd2.", "The magnetic order is undecided, since the lowest states are too close to rank with confidence."]}, "run_times": {"this_property": ["HSE06 single point with band energies (54 atoms, 15 k-points, bands at 8 k-points, spin-polarised): 2.9 min on 32 vCPUs (AMD EPYC).", "r²SCAN+rVV10 single point with independent-particle optics, 2 runs (54 atoms, 80 k-points, spin-polarised): 4.5 min (1 k-point for the optics, 84 empty bands) and 2.2 h (157 empty bands, k·p interpolation between the k-points) on 16 vCPUs (AMD EPYC).", "Together these used 38 vCPU-hours."]}}